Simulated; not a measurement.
{"material": "amorphous SiO₂/largely crystalline HfO₂ with an oxide layer of 75% Ga and 25% Te", "family": "dipole layers between amorphous silica and largely crystalline hafnia", "design": {"dopant": "Te", "codopant": "Ga", "share": 75}, "added_cations_1e14_per_cm2": {"Ga": 5.44, "Te": 1.81}, "method": "Learned potentials made this structure. NEP89 quenched the two films, and PET-MAD relaxed them, and then, with every mass set to 25 u, melted the middle of the stack at 5000 K, held it at 3200 K for 4.5 ps, cooled it to 1400 K in 9 ps and then to 100 K, and relaxed it. r²SCAN at 500 eV (PAW, Γ point, dipole correction) then relaxed it for up to 12 steps, towards 0.12 eV/Å. Atoms tagged 0 stayed where the potentials put them, and those tagged 2 moved as one body. The undoped stacks' and crystalline oxides' values were calculated beforehand in the DFT code, with the same PAW files. A threshold shift is the vacuum step of a blank, which is the same stack with a layer of HfO₂, less this stack's.", "check_against_measurements": "This method missed its check: for six elements, differences between mean shifts were 0.32 V off, where 0.25 was allowed and predicting no change gives 0.44. That supports a large change's direction, and not its size. The other quantities are unchecked. No measured shift was compared for Ga. No measured shift was compared for Te.", "limits": "There is no silicon channel, gate metal or fixed charge, and the layer was put at the interface by hand. The potentials have no explicit long-range electrostatics. PET-MAD's energies favour large dipoles more than r²SCAN's do, so it probably exaggerates differences between layers. The slab's free faces can set its gap. The melt's height is fixed by an assumed volume for each oxide, which the added thickness mostly repeats.", "note": "This is one small glass. Its step scatters from glass to glass by 0.6 to 1.2 V, depending on the layer, so only the mean of many is a prediction. A state's shares are as the DFT code divides it among the atoms, and another division would give other shares.", "zero_of_the_shifts": "The blank only adds HfO₂ to HfO₂, which should shift nothing, yet its vacuum step lies 0.26 ± 0.05 V from that of the stack with no layer, for an unknown cause. So the zero of these shifts is unsure by about that much, and those from the blank were mostly more negative than the measured ones. This layer's mean shift is negative from the blank and positive from the stack with no layer, so the calculation doesn't show which way it moves a threshold.", "threshold_shift_of_all_cells_V": {"mean": -0.071, "standard_error": 0.067, "cells": 128, "mean_from_the_stack_with_no_layer": 0.193}, "r2SCAN": {"vacuum_step_hafnia_less_silica_eV": -1.678, "slab_gap_eV": 3.747, "highest_filled_state_shares": {"Si": 0.01, "O": 0.94, "Hf": 0.01, "Te": 0.0, "Ga": 0.04}, "lowest_empty_state_shares": {"Si": 0.01, "O": 0.44, "Hf": 0.02, "Te": 0.51, "Ga": 0.02}, "threshold_shift_V": 0.259, "largest_force_left_eV_per_angstrom": 0.098, "dopants": {"Ga": {"effective_coordination_number": 3.82, "oxygen_bond_angstrom": 1.857, "share_of_its_oxygens_on_Si": 0.26, "share_of_its_oxygens_on_Hf": 0.47}, "Te": {"effective_coordination_number": 3.31, "oxygen_bond_angstrom": 1.907, "share_of_its_oxygens_on_Si": 0.29, "share_of_its_oxygens_on_Hf": 0.29}}, "Si_O_Si_bridges": 44, "oxygens_on_one_Si": 8, "O_O_bonds": 0}, "structure_from_the_learned_potentials": {"cell_angstrom": [10.5, 10.5, 29.0], "elements": "Si O O Si Si Si Si O O Si Si O Si O O O O O O Si O O Si O O O O Si O Si O Si O O O O O O Si O O O Si O Si O Si Si O Si O Si Si O O Si O O O O O O O Si O Si O O O O O O O O O Hf Hf Hf O O O Hf O Hf O Hf O Hf Hf Hf O O O Hf O O Hf Hf O O Hf Hf O O O Hf O O Hf O O Hf O O O O O Hf Hf O O Hf O O Hf O O Hf Hf O O O O O O O O O O O Hf O O O O O O O O O Te O Ga O O Ga O Te O Ga Ga Ga O Ga O", "tags": "000110000011010101110110011001011111011101001111100011011110010010101010121212222212222122112112112121211122111211212122112212222111211211211122111111111111111111111", "positions_angstrom": [[0.76, 0.581, 5.913], [4.452, 4.374, 8.079], [8.65, 3.185, 6.802], [3.658, 3.827, 12.233], [9.007, 5.72, 9.911], [4.683, 7.5, 6.612], [5.706, 1.906, 6.006], [0.191, 9.733, 6.62], [2.17, 0.05, 5.261], [8.631, 1.666, 6.213], [5.248, 7.284, 11.545], [4.33, 7.2, 10.262], [9.533, 9.768, 7.762], [1.649, 2.788, 14.458], [4.379, 6.017, 6.0], [10.242, 4.239, 13.331], [1.183, 1.844, 6.838], [1.66, 0.6, 11.21], [8.754, 5.062, 11.363], [8.064, 1.088, 12.69], [5.341, 3.475, 5.741], [5.706, 10.217, 9.424], [8.748, 4.178, 12.707], [3.704, 10.429, 7.516], [3.813, 7.754, 7.968], [4.284, 10.387, 11.64], [10.104, 6.947, 10.057], [9.352, 4.511, 7.406], [2.787, 3.875, 6.102], [1.266, 4.24, 13.907], [4.206, 8.718, 5.622], [1.678, 1.22, 14.924], [10.201, 9.608, 9.251], [4.884, 4.071, 13.255], [1.078, 0.242, 13.746], [6.92, 0.633, 11.613], [7.197, 1.58, 5.463], [6.168, 8.634, 11.521], [3.215, 4.381, 9.167], [4.152, 7.357, 12.777], [8.646, 0.603, 7.456], [3.823, 4.198, 10.65], [1.56, 3.396, 7.05], [2.054, 3.38, 8.595], [3.071, 7.276, 9.292], [3.201, 0.709, 15.241], [0.335, 8.409, 10.182], [3.226, 1.034, 11.155], [1.887, 8.264, 9.726], [7.62, 7.162, 7.761], [9.89, 1.242, 5.22], [4.726, 0.668, 8.546], [5.797, 10.128, 11.059], [3.383, 2.235, 12.209], [8.622, 8.436, 7.758], [0.524, 10.498, 12.235], [7.654, 6.525, 9.314], [3.758, 1.411, 9.65], [6.222, 6.066, 11.81], [9.582, 4.357, 9.002], [0.354, 4.46, 6.771], [0.342, 8.941, 11.733], [4.675, 0.869, 5.286], [4.265, 4.461, 6.455], [9.536, 0.616, 12.164], [3.661, 10.243, 5.89], [2.445, 5.809, 9.111], [8.454, 5.859, 7.177], [2.318, 4.612, 12.748], [5.608, 1.663, 7.623], [8.152, 2.709, 12.527], [6.298, 7.531, 6.874], [10.061, 4.974, 20.17], [6.498, 1.58, 23.778], [4.64, 6.742, 17.952], [5.06, 1.579, 22.252], [6.072, 1.662, 18.479], [10.316, 5.075, 22.248], [6.172, 10.328, 21.965], [8.943, 5.074, 23.716], [3.646, 6.835, 21.773], [10.31, 1.579, 22.249], [9.961, 3.401, 18.138], [5.058, 8.581, 22.258], [3.644, 10.332, 21.77], [7.646, 10.328, 23.35], [8.905, 3.319, 21.765], [3.369, 6.759, 19.657], [7.648, 6.827, 23.35], [7.649, 3.324, 23.348], [10.101, 6.796, 18.4], [9.288, 5.574, 16.218], [3.687, 8.584, 23.73], [0.737, 5.027, 18.54], [8.57, 2.631, 15.72], [8.898, 6.829, 21.765], [3.335, 10.211, 19.663], [8.761, 10.408, 19.586], [1.246, 8.58, 23.777], [6.318, 4.737, 16.327], [2.396, 6.829, 23.354], [8.648, 3.327, 19.709], [6.181, 3.328, 21.957], [10.039, 1.636, 20.05], [7.57, 5.177, 19.918], [3.33, 3.267, 19.633], [0.932, 3.327, 21.957], [6.504, 5.075, 23.778], [0.68, 1.742, 18.161], [0.328, 8.055, 16.209], [7.219, 3.357, 18.28], [2.397, 3.327, 23.351], [2.23, 5.07, 19.958], [2.088, 6.584, 17.86], [0.925, 6.829, 21.964], [4.773, 8.474, 19.959], [0.923, 10.33, 21.964], [8.589, 6.976, 19.668], [2.393, 10.33, 23.354], [8.939, 8.579, 23.72], [2.24, 1.402, 19.53], [5.94, 8.49, 18.21], [3.688, 1.58, 23.726], [3.654, 3.326, 21.769], [6.152, 5.109, 18.45], [6.173, 6.83, 21.966], [1.252, 5.076, 23.777], [10.31, 8.58, 22.25], [5.064, 5.076, 22.253], [3.251, 7.776, 15.343], [10.26, 10.288, 18.218], [9.982, 8.625, 20.108], [8.895, 10.33, 21.763], [4.794, 5.13, 20.072], [4.735, 1.646, 20.129], [6.499, 8.578, 23.78], [2.174, 8.448, 19.857], [5.287, 9.045, 16.33], [1.246, 1.582, 23.779], [7.478, 8.818, 19.56], [0.772, 8.512, 18.27], [1.215, 5.513, 15.011], [3.692, 5.078, 23.722], [8.938, 1.574, 23.723], [1.957, 3.407, 18.086], [0.838, 1.208, 16.286], [4.798, 10.473, 18.256], [5.93, 6.875, 14.725], [4.7, 3.386, 18.144], [7.502, 1.503, 19.937], [4.789, 8.336, 14.349], [3.564, 4.657, 15.809], [3.358, 6.316, 16.457], [2.44, 9.713, 17.755], [7.464, 0.326, 17.571], [6.022, 5.467, 13.5], [7.178, 6.876, 18.086], [10.2, 6.755, 15.057], [5.692, 1.852, 16.289], [4.882, 3.509, 16.163], [8.009, 4.302, 15.73], [3.798, 10.18, 16.585], [7.786, 4.879, 13.868], [7.462, 1.215, 15.824], [7.637, 0.505, 14.137]]}, "structure_after_r2SCAN": {"cell_angstrom": [10.5, 10.5, 29.0], "elements": "Si O O Si Si Si Si O O Si Si O Si O O O O O O Si O O Si O O O O Si O Si O Si O O O O O O Si O O O Si O Si O Si Si O Si O Si Si O O Si O O O O O O O Si O Si O O O O O O O O O Hf Hf Hf O O O Hf O Hf O Hf O Hf Hf Hf O O O Hf O O Hf Hf O O Hf Hf O O O Hf O O Hf O O Hf O O O O O Hf Hf O O Hf O O Hf O O Hf Hf O O O O O O O O O O O Hf O O O O O O O O O Te O Ga O O Ga O Te O Ga Ga Ga O Ga O", "tags": "000110000011010101110110011001011111011101001111100011011110010010101010121212222212222122112112112121211122111211212122112212222111211211211122111111111111111111111", "positions_angstrom": [[0.76, 0.581, 5.913], [4.452, 4.374, 8.079], [8.65, 3.185, 6.802], [3.68, 3.788, 12.218], [9.006, 5.718, 9.892], [4.683, 7.5, 6.612], [5.706, 1.906, 6.006], [0.191, 9.733, 6.62], [2.17, 0.05, 5.261], [8.631, 1.666, 6.213], [5.293, 7.198, 11.475], [4.356, 7.146, 10.215], [9.533, 9.768, 7.762], [1.608, 2.734, 14.394], [4.379, 6.017, 6.0], [10.247, 4.146, 13.233], [1.183, 1.844, 6.838], [1.742, 0.509, 11.206], [8.758, 5.061, 11.339], [8.122, 1.048, 12.607], [5.341, 3.475, 5.741], [5.707, 10.176, 9.381], [8.745, 4.124, 12.637], [3.704, 10.429, 7.516], [3.813, 7.754, 7.968], [4.38, 10.363, 11.638], [10.114, 6.935, 10.021], [9.352, 4.511, 7.406], [2.787, 3.875, 6.102], [1.253, 4.188, 13.838], [4.206, 8.718, 5.622], [1.665, 1.178, 14.868], [10.217, 9.598, 9.241], [4.89, 4.031, 13.268], [1.12, 0.148, 13.72], [7.035, 0.526, 11.507], [7.197, 1.58, 5.463], [6.21, 8.55, 11.458], [3.22, 4.371, 9.165], [4.204, 7.255, 12.713], [8.646, 0.603, 7.456], [3.843, 4.165, 10.638], [1.56, 3.396, 7.05], [2.054, 3.38, 8.595], [3.074, 7.257, 9.282], [3.203, 0.751, 15.211], [0.342, 8.391, 10.162], [3.291, 0.985, 11.165], [1.907, 8.248, 9.75], [7.62, 7.162, 7.761], [9.89, 1.242, 5.22], [4.726, 0.668, 8.546], [5.863, 10.056, 11.004], [3.414, 2.196, 12.208], [8.622, 8.436, 7.758], [0.571, 10.45, 12.206], [7.65, 6.528, 9.311], [3.788, 1.399, 9.664], [6.232, 5.953, 11.732], [9.582, 4.357, 9.002], [0.354, 4.46, 6.771], [0.314, 8.902, 11.721], [4.675, 0.869, 5.286], [4.265, 4.461, 6.455], [9.63, 0.666, 12.123], [3.661, 10.243, 5.89], [2.441, 5.794, 9.114], [8.454, 5.859, 7.177], [2.33, 4.566, 12.708], [5.608, 1.663, 7.623], [8.115, 2.672, 12.437], [6.298, 7.531, 6.874], [9.896, 4.945, 20.024], [6.327, 1.52, 23.637], [4.526, 6.669, 17.822], [4.889, 1.519, 22.111], [5.975, 1.605, 18.342], [10.145, 5.014, 22.107], [6.002, 10.268, 21.824], [8.772, 5.013, 23.575], [3.476, 6.774, 21.632], [10.139, 1.519, 22.108], [9.838, 3.359, 18.02], [4.887, 8.52, 22.117], [3.474, 10.272, 21.629], [7.475, 10.268, 23.209], [8.734, 3.259, 21.624], [3.22, 6.691, 19.522], [7.477, 6.767, 23.209], [7.478, 3.264, 23.207], [9.993, 6.757, 18.271], [9.28, 5.486, 16.132], [3.516, 8.524, 23.589], [0.604, 4.977, 18.4], [8.581, 2.569, 15.612], [8.728, 6.769, 21.624], [3.222, 10.136, 19.518], [8.624, 10.352, 19.422], [1.075, 8.519, 23.636], [6.258, 4.67, 16.168], [2.225, 6.769, 23.214], [8.514, 3.279, 19.573], [6.01, 3.267, 21.816], [9.898, 1.578, 19.912], [7.407, 5.115, 19.791], [3.221, 3.214, 19.479], [0.761, 3.267, 21.816], [6.333, 5.015, 23.637], [0.556, 1.701, 18.051], [0.263, 7.975, 16.066], [7.118, 3.304, 18.132], [2.226, 3.267, 23.21], [2.073, 5.021, 19.833], [1.983, 6.506, 17.711], [0.754, 6.769, 21.823], [4.628, 8.403, 19.838], [0.752, 10.27, 21.823], [8.466, 6.908, 19.528], [2.222, 10.27, 23.213], [8.768, 8.519, 23.579], [2.126, 1.322, 19.36], [5.814, 8.386, 18.099], [3.518, 1.519, 23.585], [3.483, 3.265, 21.628], [6.027, 5.039, 18.307], [6.002, 6.77, 21.825], [1.081, 5.016, 23.636], [10.139, 8.52, 22.109], [4.894, 5.016, 22.112], [3.258, 7.69, 15.211], [10.185, 10.23, 18.104], [9.823, 8.569, 19.972], [8.724, 10.27, 21.622], [4.636, 5.043, 19.918], [4.598, 1.598, 19.986], [6.328, 8.518, 23.639], [2.025, 8.381, 19.727], [5.268, 9.003, 16.214], [1.075, 1.522, 23.638], [7.342, 8.754, 19.413], [0.664, 8.46, 18.127], [1.155, 5.486, 14.906], [3.521, 5.018, 23.581], [8.768, 1.514, 23.582], [1.839, 3.36, 17.966], [0.797, 1.131, 16.203], [4.734, 10.396, 18.146], [5.996, 6.879, 14.626], [4.598, 3.3, 17.978], [7.362, 1.453, 19.825], [4.795, 8.275, 14.257], [3.475, 4.56, 15.721], [3.255, 6.228, 16.319], [2.41, 9.566, 17.607], [7.448, 0.317, 17.479], [6.049, 5.428, 13.454], [7.073, 6.793, 17.947], [10.115, 6.675, 14.94], [5.685, 1.789, 16.143], [4.838, 3.428, 15.973], [7.982, 4.22, 15.664], [3.764, 10.114, 16.469], [7.809, 4.829, 13.812], [7.46, 1.166, 15.716], [7.683, 0.445, 14.041]]}, "run_times": ["melt and quench of 2 cells with the learned potential PET-MAD, 64 runs (165 atoms): 2,039 to 6,008 s each on 4 vCPUs (AMD EPYC, Intel Xeon).", "r²SCAN relaxation, 128 runs (165 atoms): 120 to 684 s each on 16 vCPUs (AMD EPYC, Intel Xeon).", "HSE06 single point, 4 runs (165 atoms): 611 to 783 s each on 16 vCPUs (AMD EPYC)."]}